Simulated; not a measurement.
{"formula": "MgZrCo2", "space_group": "P4/mmm", "property": "Bader charges", "method": {"name": "r²SCAN, with Bader's analysis of the density", "program": "our DFT code", "known_error": "In our tests on over 100 crystals, our DFT code's and VASP's mean charges of an element differed by 0.01 e in the median, and by about 0.3 e at most, in perchlorates, where our DFT code's match a calculation with all the electrons."}, "notes": ["A Bader charge is not an oxidation state: in a salt it's usually smaller, and in an alloy it also counts how the atoms share the space.", "Our own script averages the atoms' charges, and gives any maximum of the density on a bond between two like atoms of a non-metal or metalloid to those atoms.", "Electrons between the atoms, as in an electride, count as an atom's unless the density has a maximum there.", "The remaining notes are on the crystal's structure and ground state.", "r²SCAN puts the magnetic metals Cr, Fe and Co too low in energy beside many of their compounds, so one that has been made can seem unstable, most of all where that element is among its competing phases.", "r²SCAN can give a metal moments that are too large, or that the real one lacks, and can choose the wrong order."], "structure": {"cell": {"a": 3.179, "c": 6.132}, "sites": [["Mg", "1a", 0, 0, 0], ["Zr", "1b", 0, 0, 0.5], ["Co", "2h", 0.5, 0.5, 0.2591]], "relaxed_in": "r²SCAN", "starting_structure": "a guess, made by putting other elements into a known structure and scaling its cell"}, "values": {"mean_charges_e": {"Mg": 1.54, "Zr": 1.31, "Co": -1.43}, "mean_basin_volumes_Å3": {"Mg": 5.8, "Zr": 14.0, "Co": 21.1}}, "ground_state": {"method": "r²SCAN", "program": "our DFT code", "energy_above_hull_meV_per_atom": 74, "magnetic_order": "antiferromagnetic"}, "notes_on_the_results": {"notes": ["The remaining notes are on the crystal's structure and ground state.", "Another structure of this formula, one built by analogy with a form of ZrCo₂Zn, in space group Fm-3m, lies 17 meV per atom below the crystal."]}, "run_times": {"this_property": ["Our DFT code, r²SCAN single point with Bader charges (4 atoms, 3,388 k-points, spin-polarised): 1.7 min on 4 vCPUs (Intel Xeon)."]}}